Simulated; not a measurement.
{"formula": "Li2Yb5O4(BO3)3", "space_group": "P2_1/m", "property": "Bader charges", "method": {"name": "r²SCAN, with Bader's analysis of the density", "program": "our DFT code", "known_error": "In our tests on over 100 crystals, our DFT code's and VASP's mean charges of an element differed by 0.01 e in the median, and by about 0.3 e at most, in perchlorates, where our DFT code's match a calculation with all the electrons."}, "notes": ["Sites are numbered by element in the order of the structure's list, and are given only where an element's atoms differ by 0.05 e or more.", "A Bader charge is not an oxidation state: in a salt it's usually smaller, and in an alloy it also counts how the atoms share the space.", "Our own script averages the atoms' charges, and gives any maximum of the density on a bond between two like atoms of a non-metal or metalloid to those atoms.", "The values leave out spin–orbit coupling.", "The remaining notes are on the crystal's structure and ground state.", "r²SCAN binds trivalent Yb too weakly, by about 0.6 eV for each Yb atom beyond its usual error, and divalent YbCl₂ by 0.4, in our tests against measurement. It also puts Yb's filled 4f levels too high, which narrows the gap of a compound of divalent Yb or closes it.", "Beside the open 4f shell of trivalent Ce, Eu or Yb, the gap in r²SCAN usually opens at the 4f levels, and was 4 to 8 times too narrow in our tests on five oxides.", "With spin–orbit coupling a gap in r²SCAN is usually too narrow, so it needn't be nearer the real one than the gap without.", "r²SCAN can choose the wrong magnetic order, or give one to a crystal that really has none."], "caution": "Some of these results are doubtful; see the notes after them.", "structure": {"cell": {"a": 10.101, "b": 3.518, "c": 15.563, "beta": 105.1}, "sites": [["Li", "2e", 0.1144, 0.25, 0.054], ["Li", "2e", 0.7419, 0.25, 0.749], ["Yb", "2e", 0.0198, 0.25, 0.3013], ["Yb", "2e", 0.1406, 0.25, 0.5622], ["Yb", "2e", 0.3121, 0.25, 0.7941], ["Yb", "2e", 0.5361, 0.25, 0.3722], ["Yb", "2e", 0.6441, 0.25, 0.9988], ["B", "2e", 0.4066, 0.25, 0.1834], ["B", "2e", 0.7133, 0.25, 0.5765], ["B", "2e", 0.9094, 0.25, 0.1098], ["O", "2e", 0.0403, 0.25, 0.1615], ["O", "2e", 0.1101, 0.25, 0.7038], ["O", "2e", 0.3313, 0.25, 0.0963], ["O", "2e", 0.3458, 0.25, 0.2525], ["O", "2e", 0.3505, 0.25, 0.6548], ["O", "2e", 0.4197, 0.25, 0.9378], ["O", "2e", 0.5491, 0.25, 0.2078], ["O", "2e", 0.5804, 0.25, 0.5843], ["O", "2e", 0.7359, 0.25, 0.4925], ["O", "2e", 0.7962, 0.25, 0.1478], ["O", "2e", 0.8221, 0.25, 0.6523], ["O", "2e", 0.8779, 0.25, 0.0182], ["O", "2e", 0.9856, 0.25, 0.4321]], "relaxed_in": "r²SCAN", "starting_structure": "a measured one from the Crystallography Open Database"}, "values": {"mean_charges_e": null}, "ground_state": {"method": "r²SCAN", "program": "our DFT code", "energy_above_hull_meV_per_atom": 11, "magnetic_order": "ferrimagnetic", "kind_of_order_is_decided_in_this_method": false}, "notes_on_the_results": {"notes": ["A run for this analysis departs from the ground state's: a moment differs by 1.86 μB. So one of the two isn't converged, or they are in different states. For that reason its figures, which follow, don't count as the crystal's values.", "Bader charges, in e, as each element's mean: Li +0.91, Yb +2.17, B +2.40 and O −1.53.", "Where an element's atoms differ, their charges by site are: O1 −1.60, O2 −1.39, O3 −1.60, O4 −1.62, O5 −1.40, O6 −1.39, O7 −1.56, O8 −1.58, O9 −1.58, O10 −1.57, O11 −1.61, O12 −1.63 and O13 −1.37.", "The atoms' regions have mean volumes, in Å³, of: Li 3.4, Yb 12.1, B 1.7 and O 15.0.", "The remaining notes are on the crystal's structure and ground state.", "The magnetic order is undecided, since the lowest states are too close to rank with confidence.", "The ground state's band edges weren't searched for again with spin–orbit coupling, so its gap with that may be too wide."]}, "run_times": {"this_property": ["Our DFT code, r²SCAN single point with Bader charges, with its SCF unconverged (46 atoms, 72 k-points, spin-polarised): 19 min on 16 vCPUs (AMD EPYC).", "Our DFT code, r²SCAN single point with Bader charges (46 atoms, 72 k-points, spin-polarised): 26 min on 32 vCPUs (AMD EPYC).", "Together these used 19 vCPU-hours."]}}